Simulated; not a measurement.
{"formula": "IrSbSe4", "space_group": "C2/m", "property": "relaxed structure and formation energy", "method": {"name": "r²SCAN+rVV10", "program": "dft", "known_error": "On layered crystals in our tests, it missed measured formation enthalpies by 0.08 eV per atom and volumes by 1.9% on average. Its competing phases and elements may have used one too. Put on one zero, their energies agreed within 0.13 meV per atom in nine of ten, but about one magnetic run in fifty ended in another state."}, "notes": ["A learned potential took the relaxation's first steps, and DFT finished it. No distortion of lower symmetry was looked for, except any that an order of spins or orbitals brings, so the crystal may be unstable against one.", "The values with spin–orbit coupling rest on a further run, with no atom moved. All the others leave it out.", "The hull is built from a list of measured and predicted phases of these elements, in the same method. Most of those were relaxed by a learned potential and then loosely by DFT, which in a few left the potential's cell as it was.", "In our tests the cohesive energies of 22 transition metals missed by 0.4 eV per atom on average, and a compound carries its elements' errors in proportion.", "A label such as Se1 counts that element's sites, in the structure's order.", "The formation energy is relative to fcc Ir, rhombohedral Sb and trigonal Se.", "Our list of phases has no other structure of this formula, so none was compared.", "Without spin–orbit coupling, a narrow gap in r²SCAN+rVV10 of a compound of Sb, Te, Hg or Tl can be too wide as well as too narrow."], "caution": "Some of these results are doubtful; see the notes after them.", "values": {"formation_energy_eV_per_atom": -0.36, "energy_above_hull_meV_per_atom": 0, "cohesive_energy_eV_per_atom": 3.89, "band_gap_eV": 0.63, "gap_is_direct": false, "least_direct_gap_eV": 0.88, "density_g_per_cm3": 7.3, "volume_Å3_per_atom": 23.87, "magnetic_order": "none", "formation_energy_with_spin_orbit_eV_per_atom": -0.357, "band_gap_with_spin_orbit_eV": 0.61, "least_direct_gap_with_spin_orbit_eV": 0.87, "dimensions_of_bonding": 2, "is_polar": false, "nearest_neighbours_Å": {"Ir–Se": 2.49, "Sb–Se": 2.65}, "neighbours": {"Ir": "6 Se (2 at 2.49 and 4 at 2.51 Å) [IrSe₆ octahedron, angles 83 to 97°]", "Sb": "6 Se (2 at 2.65 and 4 at 2.71 Å) [SbSe₆ octahedron, angles 83 to 97°]", "Se1": "1 Ir at 2.49 Å and 2 Sb at 2.71 Å", "Se2": "2 Ir at 2.51 Å and 1 Sb at 2.65 Å"}, "shortest_distances_of_other_pairs_Å": {"Ir–Sb": 3.76, "Ir–Ir": 3.76, "Sb–Sb": 3.76}, "lowest_mixture_of_other_formulas": [{"formula": "Ir3Se8", "space_group": "R-3", "share_of_atoms": 0.579, "formation_energy_eV_per_atom": -0.366, "structure_is_from": "the Materials Project"}, {"formula": "Sb2Se3", "space_group": "Pnma", "share_of_atoms": 0.395, "formation_energy_eV_per_atom": -0.289, "structure_is_from": "the Materials Project"}, {"formula": "IrSbSe", "space_group": "P2_13", "share_of_atoms": 0.026, "formation_energy_eV_per_atom": -0.55, "structure_is_from": "the Materials Project"}], "energy_above_that_mixture_meV_per_atom": -20}, "structure": {"cell": {"a": 13.192, "b": 3.764, "c": 6.516, "beta": 117.69}, "sites": [["Ir", "2a", 0, 0, 0], ["Sb", "2d", 0, 0.5, 0.5], ["Se", "4i", 0.1271, 0, 0.8128], ["Se", "4i", 0.3846, 0, 0.742]], "relaxed_in": "r²SCAN+rVV10", "before_relaxation": {"source": "a calculated one from the Alexandria database", "space_group": "C2/m", "cell": {"a": 14.396, "b": 3.804, "c": 6.591, "beta": 115.37}, "sites": [["Ir", "2a", 0, 0, 0], ["Sb", "2d", 0, 0.5, 0.5], ["Se", "4i", 0.1156, 0, 0.8035], ["Se", "4i", 0.3963, 0, 0.7556]]}}, "notes_on_the_results": {"notes": ["With a gap as narrow as this crystal's, r²SCAN+rVV10 can put the wrong valley lowest, as it does in Ge.", "Through its 6 Se, Ir shares edges with 2 Ir and 4 Sb. Through its 6 Se, Sb shares edges with 4 Ir and 2 Sb.", "The strongest bonds, judged by their lengths, form layers, and the shortest contact between those is Se–Se at 3.56 Å.", "No moments survive from a start with parallel spins.", "The band gap is indirect, from Γ to the zone-boundary point k = (1, 0, −0.5). The least direct gap lies at Γ. Here k is in the reciprocal axes of the conventional cell."]}, "run_times": {"relaxation_and_ground_state": ["The learned potential PET-MAD, first guess at the structure, which DFT may not use (6 atoms): 12 s on 4 vCPUs (AMD EPYC).", "r²SCAN+rVV10 single point, 3 runs (6 atoms): from 5 s (96 k-points) to 19 s (360 k-points) on 4 vCPUs, summing to 30 s.", "r²SCAN+rVV10 relaxation (6 atoms, 135 k-points, 8 steps): 11 s on 16 vCPUs (Intel Xeon).", "r²SCAN+rVV10 relaxation (6 atoms, 288 k-points, 4 steps): 19 s on 4 vCPUs (Intel Xeon 6975P-C).", "r²SCAN+rVV10 single point with band energies, 2 runs (6 atoms, 160 k-points): 6 s (bands at 11 k-points) and 14 s (bands at 214 k-points) on 4 vCPUs (AMD EPYC).", "r²SCAN+rVV10+SOC single point with band energies (6 atoms, 96 k-points, bands at 12 k-points): 13 s on 4 vCPUs (Intel Xeon 6975P-C).", "Together these used 9.2 vCPU-minutes."]}}